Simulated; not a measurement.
{"property": "adsorption energy", "adsorbate": "Nb(NtBu)(NEt2)3", "adsorbate_name": "(tert-butylimido)tris(diethylamido)niobium", "adsorbate_formula": "C16H39N4Nb", "surface": "bare Cu(111)", "series": ["Adsorption of compounds of Nb on bare Cu(111), changing the ligands", "Adsorption of Nb(NtBu)(NEt2)3 on the metals, nitrides and oxides that meet in selective deposition, changing the surface"], "definition": "The energy of the slab with one adsorbate, less those of the relaxed clean slab and the free adsorbate, so that a negative one means binding. It has no zero-point, thermal or spin–orbit term.", "method": "Plane-wave PAW DFT, with a dipole correction and Gaussian smearing of 0.2 eV, extrapolated to none. r²SCAN+rVV10 relaxed the slabs at a cutoff of 570 eV with a shifted 2×2 mesh, and their energies are single points with a shifted 3×3 mesh. rev-vdW-DF2 and vdW-DF2 each relaxed the lowest structure and its references again, with no search of its own (so a looser form may be lower in it) and with the slab scaled to its own lattice, at 510 eV (570 for vdW-DF2). The free adsorbate is in a box, at Γ with 0.01 eV of smearing, relaxed from a conformer that the learned potential OrbMol chose. The DFT code's cutoffs are the middle of a smooth edge, and its single points have its search for lower electronic states. The slab's runs have no spin, and that with the adsorbate was tested for a magnetic state.", "slab": "The slab was cut from the bulk crystal, with 4 atomic layers. The lowest 2 are held at the bulk's places. Its pattern was then repeated in a wider cell. Its cell has 108 Cu, and one adsorbate on one side, which is 0.67 per nm².", "search": "The learned potential PET-MAD with D3 and another learned potential proposed poses from 240 starts and 48 further moves. DFT took a few steps in 10 trials, and went on to relax 4. The search was for the whole molecule, and didn't look for its reactions, whose products may lie much lower. Starts were put in contact, so a barrier may lie between the gas and a structure here.", "known_errors": "Against 16 measured energies of NH₃ and small organic molecules on Cu, Ag, Au and Pt, r²SCAN+rVV10 failed our check. It missed them by 0.22 eV on average (31% of their mean), always binding too strongly, and changes between like cases by 0.22 eV (42%). The other methods' errors in the energies were 11% in rev-vdW-DF2, 34% in vdW-DF2 and 55% in RPBE (4 cases). None of those adsorbates had Nb. Against the RPA on its own structures, on Cu, Ru, Mo and TiN, r²SCAN+rVV10 bound molecules more strongly by 0.42 eV on average (44%, in 38 cases), and atoms and radicals by 0.45 eV (12%, in 17). rev-vdW-DF2 did so by 21% and 13%. In 70 random cases, two searches that were at least as thorough as this one differed by over 0.05 eV in five (by up to 1.2 eV, or about 50%), and in a sixth only one of them found a minimum with the molecule whole. So a lower structure is missed in a few per cent or more. In 25 cases, 1.3 to 2 times the area moved the energy by 0.02 eV on average (1%), and 0.19 at most. On ten metallic faces two more held layers moved CO's and O's energies by 0.06 eV on average (2%), and by 0.13 at most.", "adsorption_energy_eV": {"r²SCAN+rVV10": -1.61, "rev-vdW-DF2": -1.21, "vdW-DF2": -0.95}, "agreement": "The 3 functionals agree on the sign. They span 0.66 eV, or 41% of r²SCAN+rVV10's value.", "log10_of_the_desorption_rate_per_s": {"about": "Only an estimate, which takes the binding energy for the barrier. Its prefactor of 1e16 per second is assumed, and could be off by two or three powers of ten. Each 0.1 eV of error in the energy is about another, and r²SCAN+rVV10 mostly binds too strongly, so the true rate is probably higher, and may lie outside the range. A reaction may come first.", "150 °C": {"r²SCAN+rVV10": -3, "range_over_the_functionals": [-3, 5]}, "300 °C": {"r²SCAN+rVV10": 2, "range_over_the_functionals": [2, 8]}}, "in_r²SCAN+rVV10": {"geometry": {"about": "A bond here is a distance within 0.4 Å of the sum of two covalent radii, or 0.3 Å with H, and a partial one within about 0.7 Å.", "binding": "Its H is near enough to the surface's Cu for a long or partial bond.", "bonds_to_the_surface": {"adsorbate H (which had bonds to 1 C) to surface Cu": {"ang": [2.01], "bond_index_ICOBI": [0.04]}}, "height_of_its_lowest_C_over_the_outermost_Cu_ang": 3.11, "its_most_changed_bonds_free_and_adsorbed_ang": {"Nb–N": [[2.008, 2.067], [1.774, 1.768], [1.993, 1.997], [2.02, 2.018]], "C–H": [[1.099, 1.135], [1.1, 1.13], [1.1, 1.113], [1.092, 1.098]], "C–N": [[1.458, 1.44], [1.457, 1.445], [1.457, 1.45], [1.456, 1.462]]}, "largest_move_in_the_slab_but_for_H_ang": {"Cu": 0.02}, "shortest_distance_to_its_periodic_images_ang": 3.64}, "parts_of_the_energy_eV": {"straining_the_slab": 0.01, "straining_the_adsorbate": 0.22, "between_its_periodic_images_without_the_slab": -0.04, "joining_the_two_in_those_shapes": -1.8}, "rVV10's_term_within_the_whole_eV": -1.15, "bader_charges_e": {"net_on_the_adsorbate's_atoms": 0.01, "at_its_closest_bonds_before_and_after": {"adsorbate H (which had bonds to 1 C)": [-0.03, -0.05], "surface Cu": [-0.03, 0.01]}}, "dipole_of_the_free_adsorbate_debye": 1.21, "work_function_clean_and_covered_eV": [4.94, 3.88], "d_band_centre_of_the_clean_site_from_the_fermi_level_eV": {"Cu": -2.6}, "other_relaxed_structures": [{"binding": "1 of its N is bonded to 1 Cu of the surface.", "closest_bonds": ["adsorbate N (which had bonds to 2 C and 1 Nb) to surface Cu, 2.28 Å"], "energy_from_the_same_zero_eV": -1.58}], "structure": {"about": "In Å, from the slab's nearest atom, with z along the outward normal.", "cell_ang": [[13.081, 0.0, 0.0], [-6.541, 11.329, 0.0], [0.0, 0.0, 30.0]], "adsorbate": ["Nb 0.89 -2.73 4.47", "C 3.74 -0.13 3.41", "C 3.82 -1.47 4.14", "C 4.68 -2.45 3.33", "C 4.46 -1.27 5.52", "N 2.50 -2.01 4.29", "H 3.25 -0.25 2.44", "H 3.17 0.60 3.99", "H 4.74 0.28 3.23", "H 4.23 -2.61 2.34", "H 4.76 -3.42 3.83", "H 5.69 -2.05 3.17", "H 3.88 -0.55 6.10", "H 5.48 -0.88 5.41", "H 4.50 -2.21 6.06", "C 3.12 -6.08 3.86", "C 2.16 -5.19 3.08", "N 1.05 -4.64 3.85", "C 0.19 -5.65 4.47", "C -0.43 -6.64 3.50", "H 2.64 -6.99 4.21", "H 3.52 -5.54 4.72", "H 3.95 -6.36 3.21", "H 1.76 -5.77 2.22", "H 2.70 -4.35 2.64", "H -0.62 -5.12 5.00", "H 0.74 -6.19 5.25", "H 0.33 -7.28 3.03", "H -0.97 -6.12 2.69", "H -1.13 -7.29 4.01", "C -0.99 1.00 3.56", "C -0.07 -0.14 3.14", "N -0.46 -1.47 3.54", "C -1.81 -1.79 3.12", "C -2.20 -3.24 3.31", "H -1.97 0.94 3.08", "H -1.13 1.01 4.64", "H -0.54 1.95 3.26", "H -0.02 -0.11 2.01", "H 0.94 0.05 3.48", "H -2.54 -1.14 3.61", "H -1.90 -1.54 2.03", "H -2.27 -3.51 4.37", "H -1.48 -3.90 2.82", "H -3.18 -3.42 2.87", "C -1.55 -1.64 7.22", "C -0.80 -2.93 6.92", "N 0.56 -2.71 6.44", "C 1.53 -2.51 7.51", "C 2.17 -3.82 7.95", "H -1.65 -1.05 6.31", "H -1.02 -1.04 7.96", "H -2.56 -1.85 7.60", "H -0.77 -3.57 7.82", "H -1.37 -3.51 6.18", "H 2.30 -1.82 7.16", "H 1.04 -2.03 8.36", "H 1.42 -4.53 8.29", "H 2.71 -4.26 7.11", "H 2.87 -3.65 8.77"], "nearest_atoms_of_the_slab": ["Cu 0.00 0.00 0.00", "Cu -2.19 -1.27 -0.01", "Cu 2.18 -6.30 -0.02", "Cu 4.37 -2.53 -0.02", "Cu 4.36 0.00 -0.03", "Cu 2.18 -3.78 -0.03", "Cu 2.18 -1.27 -0.03", "Cu -2.19 -3.79 -0.04", "Cu -0.01 -5.04 -0.03", "Cu 0.01 -2.54 -0.03", "Cu -2.19 -6.30 -0.02", "Cu -0.01 -7.56 -0.02", "Cu 2.18 1.26 -0.03", "Cu -2.19 1.26 -0.02", "Cu 4.37 -5.04 -0.03", "Cu -4.37 -2.53 -0.03", "Cu 0.00 2.52 -0.02", "Cu 6.54 -1.26 -0.02", "Cu 4.36 -7.56 -0.01", "Cu 6.54 -3.79 -0.02", "Cu -4.36 -5.04 -0.02", "Cu -4.37 0.00 -0.02", "Cu 2.17 -8.82 -0.01", "Cu 6.54 1.25 -0.01", "Cu 4.36 2.51 -0.02"]}}, "as_the_other_functionals_relaxed_it": {"rev-vdW-DF2": {"lattice_longer_by_percent": 1.3, "distance_from_its_H_to_Cu_ang": 2.09}, "vdW-DF2": {"lattice_longer_by_percent": 5.4, "binding": "No atom of it is within bonding distance of the surface, and it has no ordinary hydrogen bond.", "distance_from_its_H_to_Cu_ang": 2.37}}, "orbital_levels_from_the_vacuum_eV": {"about": "An empty level within 1.2 eV of the vacuum is left out.", "r²SCAN+rVV10": {"free_adsorbate": {"highest_filled": -4.59}}}, "runs_below": "They are those on the slab with its adsorbate, and any that ran out of memory. The references' had like inputs, and are left out with their warnings. The first steps were stopped after six on purpose, which the DFT code can call a failure.", "run_times": ["relaxations with a learned potential, and not DFT (168 atoms): 70 s on one shared H100.", "search for poses with the learned potential PET-MAD-S 1.6.0 and D3 (168 atoms): 3,595 s on 16 vCPUs (AMD EPYC).", "r²SCAN+rVV10 first steps from several poses in the DFT code, 3 runs (168 atoms): 1,560 to 3,042 s each on 8 vCPUs (AMD EPYC).", "r²SCAN+rVV10 relaxation, 4 runs (168 atoms): 1,294 to 2,476 s each on 8 vCPUs (AMD EPYC).", "r²SCAN+rVV10 single point (168 atoms): 1,194 s on 32 vCPUs (AMD EPYC).", "r²SCAN+rVV10 single point, 2 runs (168 atoms): 614 to 746 s each on 16 vCPUs (AMD EPYC).", "rev-vdW-DF2 relaxation (168 atoms): 1,287 s on 8 vCPUs (AMD EPYC).", "rev-vdW-DF2 single point (168 atoms): 103 s on 32 vCPUs (AMD EPYC).", "run in the DFT code that needed more memory, 2 runs: 46 to 333 s each on 8 vCPUs (AMD EPYC).", "vdW-DF2 relaxation (168 atoms): 774 s on 16 vCPUs (AMD EPYC).", "vdW-DF2 single point (168 atoms): 173 s on 32 vCPUs (AMD EPYC)."]}